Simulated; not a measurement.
{"formula": "TiCrCu4Al2", "space_group": "P4/mmm", "property": "Bader charges", "method": {"name": "r²SCAN, with Bader's analysis of the density", "program": "our DFT code", "known_error": "In our tests on over 100 crystals, our DFT code's and VASP's mean charges of an element differed by 0.01 e in the median, and by about 0.3 e at most, in perchlorates, where our DFT code's match a calculation with all the electrons."}, "notes": ["Sites are numbered by element in the order of the structure's list, and are given only where an element's atoms differ by 0.05 e or more.", "A Bader charge is not an oxidation state: in a salt it's usually smaller, and in an alloy it also counts how the atoms share the space.", "Our own script averages the atoms' charges, and gives any maximum of the density on a bond between two like atoms of a non-metal or metalloid to those atoms.", "Electrons between the atoms, as in an electride, count as an atom's unless the density has a maximum there.", "The remaining notes are on the crystal's structure and ground state.", "r²SCAN puts the magnetic metals Cr, Fe and Co too low in energy beside many of their compounds, so one that has been made can seem unstable, most of all where that element is among its competing phases.", "r²SCAN can give a metal moments that are too large, or that the real one lacks, and can choose the wrong order."], "structure": {"cell": {"a": 4.244, "c": 5.894}, "sites": [["Ti", "1a", 0, 0, 0], ["Cr", "1d", 0.5, 0.5, 0.5], ["Cu", "4i", 0, 0.5, 0.2452], ["Al", "1b", 0, 0, 0.5], ["Al", "1c", 0.5, 0.5, 0]], "relaxed_in": "r²SCAN", "starting_structure": "a calculated one from the Open Quantum Materials Database"}, "values": {"mean_charges_e": {"Ti": 1.34, "Cr": 0.68, "Cu": -1.14, "Al": 1.28}, "charges_of_unlike_sites_e": {"Al1": 1.14, "Al2": 1.41}, "mean_basin_volumes_Å3": {"Ti": 10.0, "Cr": 11.8, "Cu": 16.6, "Al": 9.0}}, "ground_state": {"method": "r²SCAN", "program": "our DFT code", "energy_above_hull_meV_per_atom": 61, "magnetic_order": "antiferromagnetic"}, "run_times": {"this_property": ["Our DFT code, r²SCAN single point with Bader charges (16 atoms, 432 k-points, spin-polarised): 71 s on 16 vCPUs (Intel Xeon)."]}}